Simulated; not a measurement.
{"conductor": "Mo (bcc)", "boundary": "Σ5 (210)[001] symmetric tilt boundary", "disorientation_deg": 36.9, "guest": "P", "series": ["The resistance that guests add to the Σ5 (210)[001] symmetric tilt boundary of Mo (bcc)", "The resistance that P adds to conductors' grain boundaries"], "method": "Landauer transmission at zero bias between two semi-infinite perfect crystals, from plane-wave PAW DFT in our DFT code, in r²SCAN, PBEsol and LAK (the meta-GGA of Lebeda, Aschebrock and Kümmel), all on one structure. The junction's potential comes from a slab of 277 atoms, with about 15 Å or more of each crystal, k-points that span 38 Å or more, a Gaussian smearing of 0.1 eV and no search for lower electronic states. Each crystal's potential comes from a bulk run of its own. The plane waves fade out smoothly around 450 eV in r²SCAN, 300 eV in PBEsol and 570 eV in LAK. The conductance per area, G, is averaged over the electrons' energies at 300 K, with the atoms at rest, and is summed over 346 inequivalent k-points in r²SCAN, which the program refined. With G₁ and G₂ the perfect crystals' ballistic conductances, the specific resistance is 1/G − (1/G₁ + 1/G₂)/2, a formula that takes the arriving electrons' directions to be randomised. 1 fΩ m² is 10⁻¹⁵ Ω m². Those sizes and methods are of the cell with 1.13 guests per nm². The clean boundary has the same cutoffs, in its own repeat.", "structure_found_by": "The clean boundary is flat, ordered and at 0 K. 8,089 trials on interatomic potentials, ranked by the learned potential PET-MAD, proposed its forms. r²SCAN relaxed the best in a periodic bicrystal, whose boundaries are about 13 Å apart, and this is the lowest that ended soundly, or the simplest that ties with it. It was then set between two perfect crystals at r²SCAN's lattice, which were held at the offset of that bicrystal's grains, and r²SCAN relaxed the 19 Å between them again, in a slab with about 7 Å or more of each. At 1.13 guests per nm², a learned potential proposed the guest's sites, r²SCAN relaxed 8 of them, and the lowest sound one was taken. Every cell was relaxed as a bicrystal with guests at one of its two boundaries, whose grains could part and slide, and then between perfect crystals as the clean one was. The guests are an ordered array, and not a random one. The dilute guest had no moment over 0.1 μB, so no cell has spin.", "tests": "On 15 ordered grain boundaries in 11 conductors, 25 Å of each crystal in the slab changed the resistance by at most 0.5%. Relaxing a region about 10 Å thicker around each of those boundaries changed its resistance by at most 2%. As a second code, SIESTA with TBtrans repeated 200 of our smaller ordered boundaries in PBEsol, on the same structures and by the same formula. Of those, 95 had a guest, and 183 were drawn at random. It gave no result on 2 more. Our DFT code's whole resistance differed from SIESTA's by a median 1.3%, and by at most 20%. In seven null tests, in which the guest was the host's own atom in a shaken supercell, the resistance came within 1.5% of the clean boundary's, and our margin for a real change is twice that. Without the refined run, what the guests add in the main method moved by a median 0.2% of the clean boundary's resistance, and by at most 3%, in 51 cells of 19 cases. A null test at copper's coherent twin was then 3.6% off, so without that run the margin is 7% at a boundary that reflects under a tenth.", "lab_check": "We found no usable measurement of what a known amount of an impurity adds to a boundary's resistance. On elemental metals' clean boundaries this method missed its lab check, as in earlier studies, since real polycrystals resisted up to several times as much.", "the_dilute_site": {"about": "In r²SCAN, PBEsol and RPBE, on r²SCAN's structures, scaled to each method's lattice, at a fixed length and at 0 K. A negative energy favours the boundary over the guest's lowest site in the bulk. In 20 tests, twice the area moved such an energy by about 0.04 eV on average (3 to 6% of the mean size), and by 0.2 eV at most. The lab check above isn't of these energies.", "sort": "in place of Mo", "distance_from_the_boundary's_plane_A": 0.64, "segregation_energy_eV": {"r²SCAN": -2.47, "PBEsol": -2.29, "RPBE": -2.33}}, "by_coverage": [{"guests_per_nm2": 1.13, "guests'_spacing_along_their_rows_and_between_those_A": [7.0, 12.6], "doubts": ["Some of these results are doubtful; see the notes after them."], "results": {"r²SCAN": {"specific_resistance_fOhm_m2": 0.956, "conductance_per_fOhm_m2": 0.5613, "perfect_crystal's_ballistic_conductance_per_fOhm_m2": 1.21, "percent_of_channels_reflected": 53.7, "program's_estimate_of_the_k_sum's_error_in_the_conductance_percent": 0.8}, "PBEsol": {"specific_resistance_fOhm_m2": 0.905, "conductance_per_fOhm_m2": 0.5872, "perfect_crystal's_ballistic_conductance_per_fOhm_m2": 1.25, "percent_of_channels_reflected": 53.1, "program's_estimate_of_the_k_sum's_error_in_the_conductance_percent": 0.7}, "LAK": {"specific_resistance_fOhm_m2": 1.02, "conductance_per_fOhm_m2": 0.5324, "perfect_crystal's_ballistic_conductance_per_fOhm_m2": 1.17, "percent_of_channels_reflected": 54.4, "program's_estimate_of_the_k_sum's_error_in_the_conductance_percent": 0.8}}, "clean_boundary's_specific_resistance_fOhm_m2": {"r²SCAN": 0.946, "PBEsol": 0.907, "LAK": 0.991}, "added_resistance_fOhm_m2": {"r²SCAN": 0.01, "PBEsol": -0.003, "LAK": 0.03}, "added_as_percent_of_the_clean": {"r²SCAN": 1, "PBEsol": 0, "LAK": 3}, "agreement": "The change is within our margin of 3% in every method.", "in_r²SCAN": {"guest's_neighbours_within_1.25_times_its_shortest_bonds_A": {"Mo": [2.44, 2.48, 2.48, 2.51, 2.51, 2.56, 2.62, 2.63, 2.85, 2.87]}, "widening_over_the_clean_boundary_A": -0.04, "grains'_slide_from_the_start_A": 0.13, "largest_change_in_a_distance_under_3.5_A_from_the_start_A": 0.04, "guest's_Bader_charge_e": -1.22}, "notes_on_the_results": {"doubts": ["In r²SCAN and PBEsol and LAK this cell or the clean one lacks the second, refined self-consistent run, so their difference is less sure."]}}], "the_boundary": {"about": "In r²SCAN, for the clean boundary in the periodic bicrystal. A bond joins atoms within 3.8 Å. An atom is disturbed if its neighbours lie, as a root mean square, over a tenth of the shortest bond from their places in either grain.", "lattice_constants_A": [3.151, 3.151, 3.151], "energy_J_m2": 2.16, "excess_volume_A3_per_A2": 0.24, "repeat's_area_A2": 88.8, "the_boundary's_plane_is": "no mirror or glide plane", "disturbed_atoms_per_nm2": 34.9, "net_bonds_missing_per_nm2": 2.3, "shortest_distances_A": {"bicrystal": {"Mo–Mo": 2.51}, "bulk": {"Mo–Mo": 2.73}}}, "structure_at_1.13_guests_per_nm2": {"guest's_place_among_the_atoms_between_counted_from_0": 52, "repeat_in_the_plane_A": [[12.6031, 0.0, 0.0], [0.0, 7.0453, 0.0]], "lower_crystal": {"fills_the_heights_below_A": 3.378, "vectors_A": [[3.1508, 0.0, 0.0], [0.0, 7.0453, 0.0], [-1.5754, 2.1136, 0.7045]], "atoms_A": [["Mo", 2.383, -0.001, 6.548]]}, "atoms_between_A": [["Mo", 8.682, 5.638, 3.731], ["Mo", 11.833, 5.634, 3.725], ["Mo", 2.385, 5.633, 3.725], ["Mo", 5.535, 5.638, 3.731], ["Mo", 7.108, 0.706, 4.443], ["Mo", 10.254, 0.707, 4.438], ["Mo", 0.807, 0.701, 4.428], ["Mo", 3.962, 0.707, 4.438], ["Mo", 5.535, 2.817, 5.146], ["Mo", 8.681, 2.817, 5.146], ["Mo", 11.834, 2.811, 5.137], ["Mo", 2.382, 2.811, 5.137], ["Mo", 3.962, 4.934, 5.842], ["Mo", 7.107, 4.94, 5.851], ["Mo", 10.252, 4.934, 5.842], ["Mo", 0.806, 4.933, 5.832], ["Mo", 11.826, -0.004, 6.541], ["Mo", 2.387, -0.004, 6.542], ["Mo", 8.676, 0.003, 6.567], ["Mo", 5.537, 0.003, 6.569], ["Mo", 0.805, 2.095, 7.242], ["Mo", 10.253, 2.107, 7.261], ["Mo", 3.959, 2.108, 7.262], ["Mo", 7.106, 2.119, 7.267], ["Mo", 11.825, 4.207, 7.913], ["Mo", 2.387, 4.208, 7.914], ["Mo", 8.681, 4.22, 7.957], ["Mo", 5.53, 4.22, 7.958], ["Mo", 0.804, 6.353, 8.62], ["Mo", 10.246, 6.361, 8.665], ["Mo", 3.964, 6.361, 8.667], ["Mo", 7.105, 6.365, 8.688], ["Mo", 11.83, 1.36, 9.388], ["Mo", 2.38, 1.36, 9.388], ["Mo", 8.673, 1.391, 9.411], ["Mo", 5.537, 1.391, 9.414], ["Mo", 0.802, 3.478, 9.972], ["Mo", 10.273, 3.516, 10.019], ["Mo", 3.935, 3.517, 10.021], ["Mo", 7.105, 3.552, 10.03], ["Mo", 11.875, 5.636, 10.638], ["Mo", 2.33, 5.636, 10.641], ["Mo", 8.744, 5.662, 10.772], ["Mo", 5.473, 5.661, 10.778], ["Mo", 10.277, 0.718, 11.659], ["Mo", 3.924, 0.714, 11.661], ["Mo", 7.1, 0.681, 11.669], ["Mo", 11.853, 2.826, 12.019], ["Mo", 2.347, 2.825, 12.019], ["Mo", 8.696, 2.963, 12.04], ["Mo", 5.505, 2.964, 12.041], ["Mo", 0.797, 0.413, 12.317], ["P", 0.795, 4.9, 12.447], ["Mo", 11.033, 5.428, 13.107], ["Mo", 3.152, 5.431, 13.114], ["Mo", 8.452, 5.412, 13.293], ["Mo", 5.728, 5.413, 13.303], ["Mo", 10.211, 3.036, 14.099], ["Mo", 3.982, 3.037, 14.099], ["Mo", 7.096, 2.99, 14.101], ["Mo", 0.795, 3.134, 14.126], ["Mo", 11.809, 0.884, 14.551], ["Mo", 2.382, 0.885, 14.553], ["Mo", 8.683, 0.848, 14.553], ["Mo", 5.508, 0.85, 14.555], ["Mo", 0.792, 5.895, 15.138], ["Mo", 10.222, 5.856, 15.486], ["Mo", 3.966, 5.857, 15.491], ["Mo", 7.095, 5.854, 15.538], ["Mo", 11.809, 3.754, 16.097], ["Mo", 2.381, 3.754, 16.098], ["Mo", 8.652, 3.714, 16.135], ["Mo", 5.537, 3.715, 16.136], ["Mo", 0.792, 1.592, 16.738], ["Mo", 10.245, 1.6, 16.789], ["Mo", 3.943, 1.601, 16.79], ["Mo", 7.094, 1.597, 16.804], ["Mo", 11.841, 6.565, 17.464], ["Mo", 2.346, 6.565, 17.465], ["Mo", 8.671, 6.557, 17.517], ["Mo", 5.517, 6.557, 17.518], ["Mo", 0.791, 4.443, 18.155], ["Mo", 10.248, 4.431, 18.222], ["Mo", 3.938, 4.43, 18.224], ["Mo", 7.093, 4.414, 18.253], ["Mo", 11.822, 2.325, 18.885], ["Mo", 2.363, 2.325, 18.885], ["Mo", 8.673, 2.315, 18.911], ["Mo", 5.513, 2.315, 18.912], ["Mo", 0.791, 0.21, 19.577], ["Mo", 10.254, 0.211, 19.61], ["Mo", 3.93, 0.211, 19.61], ["Mo", 7.093, 0.205, 19.622], ["Mo", 5.511, 5.142, 20.325], ["Mo", 2.36, 5.146, 20.306], ["Mo", 11.824, 5.146, 20.306], ["Mo", 8.673, 5.142, 20.325], ["Mo", 7.092, 3.023, 21.029], ["Mo", 3.935, 3.024, 21.018], ["Mo", 0.79, 3.032, 21.0], ["Mo", 10.248, 3.025, 21.018], ["Mo", 8.67, 0.916, 21.727], ["Mo", 5.513, 0.916, 21.728], ["Mo", 2.361, 0.917, 21.718], ["Mo", 11.822, 0.917, 21.718], ["Mo", 10.246, 5.846, 22.428], ["Mo", 7.091, 5.844, 22.435], ["Mo", 3.936, 5.846, 22.428], ["Mo", 0.789, 5.849, 22.422]], "upper_crystal": {"fills_the_heights_above_A": 22.78, "vectors_A": [[-3.1508, 0.0, 0.0], [0.0, -7.0453, 0.0], [1.5754, -2.1136, 0.7045]], "atoms_A": [["Mo", 3.94, 0.21, 19.609]]}}, "run_times": ["r²SCAN relaxation between two leads, in our DFT code (189 atoms): 23 s on one H200.", "r²SCAN relaxation of a bicrystal and its third vector, in our DFT code, 2 runs (146 atoms): 109 to 313 s each on 32 vCPUs (Intel Xeon).", "r²SCAN relaxation between two leads, in our DFT code (189 atoms): 1,074 s on 32 vCPUs (AMD EPYC 9755).", "r²SCAN transmission in our DFT code (277 atoms): 504 s on one H100.", "PBEsol transmission in our DFT code, 2 runs (277 atoms): 560 to 561 s each on one H100.", "LAK transmission in our DFT code, 2 runs (277 atoms): 620 to 651 s each on one H100.", "r²SCAN transmission in our DFT code (277 atoms): 12,319 s on 32 vCPUs (Intel Xeon).", "transmission in our DFT code, with no result as it passed its time limit: 36,004 s on 32 vCPUs (Intel Xeon)."]}